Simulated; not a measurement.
{"formula": "CrCo2GaC", "space_group": "P4/mmm", "property": "orbital make-up of the electronic states", "method": {"name": "r²SCAN, with Löwdin's projections of the states", "program": "our DFT code", "known_error": "In our tests on 61 crystals, our DFT code and VASP agreed within 0.05 eV on a centre and 1 point on a share nine times in ten, but another choice of orbitals often changes a share by 10 to 60% of itself, and typically moves a centre by 0.1 eV, or by 0.3 for an early metal's d and 0.7 for a metal's p."}, "notes": ["Our DFT code projects the states on free atoms' orbitals, made orthogonal by Löwdin's method, and our own script averages over energy, so counts and shares are approximate.", "A shell's centre is the mean energy of the middle 80% of its filled states, over all its element's atoms, and its marks are the means around their 10% and 90% points. Its count includes its share of the bonds, so a formally empty shell has one too.", "Energies are from the Fermi level, and states are counted down to −12 eV, or −17 for Cr 3d, Ga 4s, Ga 4p and C 2p. A shell may have gaps between its marks, so its centre is a mean and needn't be a level. Weight in a distant band can pull a mark far out, and the centre too.", "Densities of states are of both spins, and are converged to about 5%, except beside narrow peaks and in dips. Those at the Fermi level are averaged over about 0.1 eV, so beside a steep edge they take in its tail.", "The rest of the states lies in shells that aren't named, such as most elements' outer s, or in no orbital, as between the atoms. Most metals' empty p shells aren't projected on, so their neighbours' counts and shares take in part of that weight.", "The remaining notes are on the crystal's structure and ground state.", "r²SCAN puts the magnetic metals Cr, Fe and Co too low in energy beside many of their compounds, so one that has been made can seem unstable, most of all where that element is among its competing phases.", "r²SCAN can give a metal moments that are too large, or that the real one lacks, and can choose the wrong order."], "values": {"filled_shells": {"Cr 3d": {"electrons_per_atom": 5.2, "centre_eV": -2.61, "lower_mark_eV": -6.6, "upper_mark_eV": -0.7}, "Co 3d": {"electrons_per_atom": 7.7, "centre_eV": -2.38, "lower_mark_eV": -5.1, "upper_mark_eV": -0.8}, "Ga 4s": {"electrons_per_atom": 1.2, "centre_eV": -7.75, "lower_mark_eV": -9.0, "upper_mark_eV": -4.8}, "Ga 4p": {"electrons_per_atom": 2.4, "centre_eV": -3.89, "lower_mark_eV": -7.5, "upper_mark_eV": -2.0}, "C 2p": {"electrons_per_atom": 3.4, "centre_eV": -5.66, "lower_mark_eV": -7.8, "upper_mark_eV": -2.9}}, "states_at_the_fermi_level_per_eV_per_atom": 0.59, "mean_states_per_eV_per_atom_in_ranges_from_the_fermi_level": {"−1.5 to 0 eV": 0.89, "−0.3 to 0 eV": 0.44, "0 to 0.3 eV": 0.71, "0 to 1.5 eV": 0.67}, "shares_at_the_fermi_level_percent": {"Co 3d": 58, "Cr 3d": 28, "Ga 4p": 5, "C 2p": 4, "Ga 4s": 1, "the rest": 3}, "states_at_the_fermi_level_per_eV_per_atom_of_its_element": {"Cr 3d": 0.84, "Co 3d": 0.86, "Ga 4s": 0.029, "Ga 4p": 0.16, "C 2p": 0.11}}, "structure": {"cell": {"a": 3.768, "c": 3.817}, "sites": [["Cr", "1a", 0, 0, 0], ["Co", "2e", 0, 0.5, 0.5], ["Ga", "1c", 0.5, 0.5, 0], ["C", "1b", 0, 0, 0.5]], "relaxed_in": "r²SCAN", "starting_structure": "a calculated one from the Alexandria database"}, "ground_state": {"method": "r²SCAN", "program": "our DFT code", "energy_above_hull_meV_per_atom": 90, "magnetic_order": "ferromagnetic"}, "notes_on_the_results": {"notes": ["Within 1.5 eV of the Fermi level the density of states, per eV and atom and averaged over about 0.1 eV, is highest (1.66) at −1.40 eV. Within 1.5 eV of the Fermi level it is lowest (0.27) at +1.45 eV."]}, "run_times": {"this_property": ["Our DFT code, r²SCAN single point with density of states (5 atoms, 900 k-points, 17×17×17 k-mesh for the density of states, spin-polarised): 20 s on 16 vCPUs (Intel Xeon)."]}}